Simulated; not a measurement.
{"formula": "Mn3Ni12Sn", "space_group": "P4/mmm", "property": "electric field gradients and quadrupole couplings", "method": {"name": "r²SCAN", "program": "our DFT code", "known_error": "In our tests on 74 crystals, none a known magnet or with a U, 83 quadrupole couplings lay typically 10% from the measured ones, but small ones can be far off, and in four salts with nearly degenerate d orbitals Fe's Mössbauer splittings were mostly 1.6 to 3 times too large."}, "notes": ["The gradients are for atoms at rest. Vzz is the tensor's principal value of largest size. A coupling is the size of eQVzz/h, for the isotope's tabulated quadrupole moment Q (Stone, IAEA, INDC(NDS)-0833, 2021). A site's number counts its element's sites in the structure's order.", "Spin–orbit coupling is left out, which can move the gradients at and beside Sn. In our tests it moved some heavy elements' by next to nothing, and Bi's in Bi₂Se₃ by over half.", "The gradients are those of the magnetic state, whose order, uneven filling of the orbitals or slight distortion can give a site a gradient or an asymmetry that the structure's symmetry forbids. Where it makes a site's atoms differ, the largest is given. An NQR line leaves out the hyperfine field of that order, which would split it.", "The remaining notes are on the crystal's structure and ground state.", "r²SCAN can give a metal moments that are too large, or that the real one lacks, and can choose the wrong order."], "caution": "Some of these results are doubtful; see the notes after them.", "structure": {"cell": {"a": 3.6, "c": 14.261}, "sites": [["Mn", "1a", 0, 0, 0], ["Mn", "2g", 0, 0, 0.2441], ["Ni", "1c", 0.5, 0.5, 0], ["Ni", "1d", 0.5, 0.5, 0.5], ["Ni", "2h", 0.5, 0.5, 0.2457], ["Ni", "4i", 0, 0.5, 0.1223], ["Ni", "4i", 0, 0.5, 0.3666], ["Sn", "1b", 0, 0, 0.5]], "relaxed_in": "r²SCAN", "starting_structure": "a calculated one from the Alexandria database"}, "values": {"sites": {"Mn1": {"Vzz_1e21_V_per_m2": -0.07, "asymmetry": 0.0, "Vzz_axis": "along c", "isotope": "55Mn", "quadrupole_coupling_size_MHz": 0.533, "highest_NQR_line_MHz": 0.16}, "Mn2": {"Vzz_1e21_V_per_m2": 0.05, "asymmetry": 0.0, "Vzz_axis": "along c", "isotope": "55Mn", "quadrupole_coupling_size_MHz": 0.388, "highest_NQR_line_MHz": 0.116}, "Ni1": {"Vzz_1e21_V_per_m2": 1.08, "asymmetry": 0.0, "isotope": "61Ni", "quadrupole_coupling_size_MHz": 4.22, "highest_NQR_line_MHz": 2.11}, "Ni2": {"Vzz_1e21_V_per_m2": -2.39, "asymmetry": 0.0, "isotope": "61Ni", "quadrupole_coupling_size_MHz": 9.38, "highest_NQR_line_MHz": 4.69}, "Ni3": {"Vzz_1e21_V_per_m2": 1.29, "asymmetry": 0.0, "isotope": "61Ni", "quadrupole_coupling_size_MHz": 5.06, "highest_NQR_line_MHz": 2.53}, "Ni4": {"Vzz_1e21_V_per_m2": 1.13, "asymmetry": 0.8, "isotope": "61Ni", "quadrupole_coupling_size_MHz": 4.42, "highest_NQR_line_MHz": 2.43}, "Ni5": {"Vzz_1e21_V_per_m2": -0.66, "asymmetry": 0.56, "isotope": "61Ni", "quadrupole_coupling_size_MHz": 2.58, "highest_NQR_line_MHz": 1.36}, "Sn": {"Vzz_1e21_V_per_m2": 1.74, "asymmetry": 0.0}}}, "ground_state": {"method": "r²SCAN", "program": "our DFT code", "energy_above_hull_meV_per_atom": 12, "magnetic_order": "ferromagnetic", "kind_of_order_is_decided_in_this_method": false}, "notes_on_the_results": {"notes": ["At Mn1, a coarser mesh of k-points changes the gradient by 8%.", "By Löwdin's projections, Mn1's d orbitals hold 5.72 electrons, and dxy + dx²−y² − (dxz + dyz)/2 − dz² is 0.00, with z along the axis of Vzz; Mn2's d orbitals hold 5.70 electrons, and dxy + dx²−y² − (dxz + dyz)/2 − dz² is 0.00, with z along the axis of Vzz. These counts move charge from anions to cations, so they compare only between sites with like neighbours, and to about 0.03 electron. A positive imbalance makes Vzz more positive, but uneven p orbitals, which aren't counted, often outweigh it.", "The gradient at Ni1, Ni2, Ni3, Ni4 and Ni5 is less sure than the known error says. In our repeats of gradients over 0.3 × 10²¹ V/m² that passed our other checks, our DFT code's and VASP's sizes differed by over a quarter at 17 of 48 sites of Ni and 12 of 44 of Ir, against 4% of all others.", "At Ni1, Ni2, Ni3, Ni4, Ni5 and Sn, a coarser mesh of k-points may change the gradient by up to a quarter, or by 0.04 × 10²¹ V/m² where it is small.", "The remaining notes are on the crystal's structure and ground state.", "The magnetic order is undecided, since the lowest states are too close to rank with confidence."]}, "run_times": {"this_property": ["Our DFT code, r²SCAN single point with electric field gradients, 2 runs (16 atoms, spin-polarised): 72 s (484 k-points) and 2.4 min (972 k-points) on 16 vCPUs (Intel Xeon).", "Our DFT code, r²SCAN single point (16 atoms, 1,352 k-points, spin-polarised): 2.0 min on 16 vCPUs (Intel Xeon).", "Together these used 90 vCPU-minutes."]}}